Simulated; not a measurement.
{"formula": "Cs3SrPu2Cl9", "space_group": "P-3m1", "property": "orbital make-up of the electronic states", "method": {"name": "r²SCAN+U (U = 1 eV on Pu), with Löwdin's projections of the states", "program": "dft", "known_error": "We haven't tested it with a U on an f shell, and without a U another choice of orbitals often changes a share by 10 to 60% of itself, and typically moves a centre by 0.1 eV, or by 0.3 for an early metal's d and 0.7 for a metal's p."}, "notes": ["The DFT code projects the states on free atoms' orbitals, made orthogonal by Löwdin's method, and our own script averages over energy, so counts and shares are approximate.", "A shell's centre is the mean energy of the middle 80% of its filled states, over all its element's atoms, and its marks are the means around their 10% and 90% points. Its count includes its share of the bonds, so a formally empty shell has one too.", "Energies are from the valence-band top, and states are counted down to −12 eV, or −17 for Cs 5p, Pu 6d and Cl 3p. A shell may have gaps between its marks, so its centre is a mean and needn't be a level. Weight in a distant band can pull a mark far out, and the centre too.", "The U lowers the filled states of the shell that it acts on and raises the empty ones, so these figures depend on its size.", "In reality the 5f states of Pu are much changed by spin–orbit coupling and by correlation, which are left out, so their figures are only a rough guide.", "The shares of the highest filled and the lowest empty state are means over any states that are degenerate with them. Those within 0.3 eV can differ, since a flatter band nearby can outweigh that state.", "The empty d shell of Sr is projected on for the shares, and not for the counts.", "The empty d shell of Cs isn't projected on, so the other atoms' shares take in part of that weight.", "The d shells of Sr and Pu are wide enough to take in part of the neighbours' states, so their weight in the filled states can be too high.", "These states are calculated without spin–orbit coupling, which would split Cs 5p.", "The remaining notes are on the crystal's structure and ground state.", "In our tests, r²SCAN+U put plutonium's dihalides, Pu₂Cl₅ and Pu₂Br₅ 40 to 110 meV per atom below mixtures of the metal and the trihalide. That is doubtful, since a study of the phase diagram of Pu and PuCl₃ found no lower chloride (Los Alamos report LADC-5728).", "The ground state's two gaps alone don't show whether spin–orbit coupling has inverted the bands.", "With spin–orbit coupling a gap in r²SCAN+U is usually too narrow, unless the bands are inverted, so it needn't be nearer the real one than the gap without.", "r²SCAN+U can choose the wrong magnetic order, or give one to a crystal that really has none."], "caution": "Some of these results are doubtful; see the notes after them.", "values": {"filled_shells": {"Cs 5p": {"electrons_per_atom": 6.0, "centre_eV": -11.29, "lower_mark_eV": -11.3, "upper_mark_eV": -11.2}, "Pu 6d": {"electrons_per_atom": 1.0, "centre_eV": -6.29, "lower_mark_eV": -7.2, "upper_mark_eV": -5.8}, "Pu 5f": {"electrons_per_atom": 6.0, "centre_eV": -0.45, "lower_mark_eV": -1.1, "upper_mark_eV": -0.1}, "Cl 3p": {"electrons_per_atom": 5.6, "centre_eV": -5.91, "lower_mark_eV": -6.6, "upper_mark_eV": -5.4}}, "shares_within_0.3_eV_of_the_valence_band_top_percent": {"Pu 5f": 97, "Cl 3p": 1, "the rest": 1}, "shares_within_0.3_eV_of_the_conduction_band_bottom_percent": {"Pu 6d": 2, "Cl 3p": 2, "the rest": 96}, "shares_of_the_highest_filled_state_percent": {"Pu 5f": 94, "Cl 3p": 4, "Pu 6d": 1, "the rest": 1}, "shares_of_the_lowest_empty_state_percent": {"the rest": 100}, "other_spins_edge_below_the_valence_band_top_eV": 5.18, "other_spins_edge_above_the_conduction_band_bottom_eV": 0.15, "top_and_bottom_have_opposite_spins": false}, "structure": {"cell": {"a": 8.025, "c": 9.771}, "sites": [["Cs", "1a", 0, 0, 0], ["Cs", "2d", "1/3", "2/3", 0.3283], ["Sr", "1b", 0, 0, 0.5], ["Pu", "2d", "1/3", "2/3", 0.8336], ["Cl", "3e", 0.5, 0, 0], ["Cl", "6i", 0.1658, 0.8342, 0.6689]], "relaxed_in": "r²SCAN+U (U = 1 eV on Pu)", "starting_structure": "a calculated one from the Alexandria database"}, "ground_state": {"method": "r²SCAN+U", "program": "dft", "energy_above_hull_meV_per_atom": 14, "magnetic_order": "ferromagnetic", "kind_of_order_is_decided_in_this_method": false}, "notes_on_the_results": {"notes": ["The highest energy at which Cs 5p holds most of the states is −11.20 eV, and the next band begins 3.75 eV above that.", "The rest of the states lies in shells that aren't named, such as most elements' outer s, or in no orbital, as between the atoms. At the conduction-band bottom it is so large that the named shells are a poor description. Most metals' empty p shells aren't projected on, so their neighbours' counts and shares take in part of that weight.", "The remaining notes are on the crystal's structure and ground state.", "The lowest calculated mixture of competing phases rests on the fitted energy of Pu, with which that metal's compounds can be off by 1 eV for each of its atoms. Alloys and other metal-rich compounds of Pu are left out in r²SCAN+U, and one of them might lower the mixture.", "The ground state's moments on plutonium are the spins alone, without the orbital moments that spin–orbit coupling brings. The real moments on plutonium, and their order, may be quite different, or they may vanish.", "The magnetic order is undecided, since the lowest states are too close to rank with confidence.", "The gap depends on the order: in r²SCAN+U and on the same k-points, another state, with opposed spins and no net moment, has a gap that is 0.09 eV wider.", "The electrons with a U may settle in several states, and this is the lowest that a search found in this cell."]}, "run_times": {"this_property": ["r²SCAN+U single point with density of states, 2 runs (15 atoms, 75 k-points, 384-point k-mesh for the density of states, spin-polarised): 1.8 to 1.9 min each on 16 vCPUs (Intel Xeon).", "Of these, the runs added for the analysis of the shells (methods run: r²SCAN+U) used 30 vCPU-minutes.", "Of these, the runs added for the analysis of the band edges (methods run: r²SCAN+U) used 28 vCPU-minutes.", "A calculation may also rest on runs that weren't added for it."]}}